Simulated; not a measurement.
{"material": "amorphous SiO₂/largely crystalline HfO₂ with an oxide layer of 75% Ti and 25% Dy", "family": "dipole layers between amorphous silica and largely crystalline hafnia", "design": {"dopant": "Dy", "codopant": "Ti", "share": 75}, "added_cations_1e14_per_cm2": {"Dy": 1.81, "Ti": 5.44}, "method": "Learned potentials made this structure. NEP89 quenched the two films, and PET-MAD relaxed them, and then, with every mass set to 25 u, melted the middle of the stack at 5000 K, held it at 3200 K for 4.5 ps, cooled it to 1400 K in 9 ps and then to 100 K, and relaxed it. r²SCAN in our DFT code at 500 eV (PAW, Γ point, dipole correction) then relaxed it for up to 12 steps, towards 0.12 eV/Å. Atoms tagged 0 stayed where the potentials put them, and those tagged 2 moved as one body. The undoped stacks' and crystalline oxides' values were calculated beforehand in our DFT code, with the same PAW files. A threshold shift is the vacuum step of a blank, which is the same stack with a layer of HfO₂, less this stack's. The learned potential is poor for open 4f shells, so it melted Y in place of Dy, and only the DFT relaxation tells the two apart. There Dy is trivalent, with its 4f electrons held in the core, so their levels are left out of the gap.", "check_against_measurements": "This method missed its check: for six elements, differences between mean shifts were 0.32 V off, where 0.25 was allowed and predicting no change gives 0.44. That supports a large change's direction, and not its size. The other quantities are unchecked. Measured with Dy alone, in other stacks: about −0.25 V from a 1 nm cap, of which an unknown share reached the interface (Van Elshocht et al., Journal of Vacuum Science and Technology B 27, 209, 2009). Measured with Ti alone, in other stacks: about +0.25 V for 1 nm of its oxide (Maeng et al., Applied Physics Letters 96, 082905, 2010).", "limits": "There is no silicon channel, gate metal or fixed charge, and the layer was put at the interface by hand. The potentials have no explicit long-range electrostatics. PET-MAD's energies favour large dipoles more than r²SCAN's do, so it probably exaggerates differences between layers. The slab's free faces can set its gap. The melt's height is fixed by an assumed volume for each oxide, which the added thickness mostly repeats.", "note": "This is one small glass. Its step scatters from glass to glass by 0.6 to 1.2 V, depending on the layer, so only the mean of many is a prediction. A state's shares are as our DFT code divides it among the atoms, and another division would give other shares.", "caution": "Some of these results are doubtful; see the notes after them.", "zero_of_the_shifts": "The blank only adds HfO₂ to HfO₂, which should shift nothing, yet its vacuum step lies 0.26 ± 0.05 V from that of the stack with no layer, for an unknown cause. So the zero of these shifts is unsure by about that much, and those from the blank were mostly more negative than the measured ones. This layer's mean shift is negative from the blank and positive from the stack with no layer, so the calculation doesn't show which way it moves a threshold.", "threshold_shift_of_all_cells_V": {"mean": -0.011, "standard_error": 0.064, "cells": 127, "mean_from_the_stack_with_no_layer": 0.257}, "r2SCAN": {"vacuum_step_hafnia_less_silica_eV": -2.38, "slab_gap_eV": 2.639, "highest_filled_state_shares": {"O": 0.95, "Si": 0.03, "Hf": 0.0, "Ti": 0.0, "Dy": 0.02}, "lowest_empty_state_shares": {"O": 0.21, "Si": 0.01, "Hf": 0.03, "Ti": 0.75, "Dy": 0.0}, "threshold_shift_V": 1.085, "largest_force_left_eV_per_angstrom": 0.096, "dopants": {"Dy": {"effective_coordination_number": 4.36, "oxygen_bond_angstrom": 2.22, "share_of_its_oxygens_on_Si": 0.75, "share_of_its_oxygens_on_Hf": 0.12}, "Ti": {"effective_coordination_number": 4.45, "oxygen_bond_angstrom": 1.882, "share_of_its_oxygens_on_Si": 0.42, "share_of_its_oxygens_on_Hf": 0.65}}, "Si_O_Si_bridges": 39, "oxygens_on_one_Si": 18, "O_O_bonds": 0}, "structure_from_the_learned_potentials": {"cell_angstrom": [10.5, 10.5, 29.0], "elements": "O O Si O O O O Si O O O Si O O O Si O Si Si O O O O O O O Si O Si Si O O O Si O O Si O Si O Si O O O O Si O O Si O Si O O O O Si O O Si O O Si Si O O Si Si O Si Si O O O O Hf O O O O O O O O O Hf Hf O Hf Hf O O Hf O Hf O O O Hf O Hf Hf O O O O O O Hf Hf O O O Hf Hf O O Hf O Hf O O Hf O O O Hf O O O O Hf Hf O Hf O O O Hf O O O O Hf Hf O O O Ti O O O Ti Dy O Ti Ti Dy O Ti O O O O O O O Ti", "tags": "10001001100001100100101100100110101011111001100111110011100001001111001122121112221222121112211211212121222122111212121122221221111222112111212111111111111111111111111", "positions_angstrom": [[6.426, 9.025, 9.911], [10.329, 9.98, 5.447], [3.38, 1.358, 6.15], [6.757, 5.049, 8.343], [0.66, 9.388, 9.972], [6.169, 8.656, 5.646], [4.841, 9.188, 7.829], [1.941, 8.208, 15.095], [0.804, 7.303, 15.92], [3.032, 5.545, 5.221], [8.821, 7.913, 5.522], [7.364, 7.682, 6.19], [7.902, 3.769, 6.374], [7.935, 6.263, 12.497], [3.336, 2.175, 10.579], [0.332, 0.782, 6.265], [10.494, 8.426, 7.555], [4.155, 2.054, 9.21], [10.331, 9.633, 8.644], [9.469, 2.91, 8.371], [8.339, 7.221, 10.135], [4.723, 3.605, 8.971], [3.926, 9.162, 10.408], [1.881, 8.501, 11.946], [10.488, 4.592, 6.666], [1.016, 7.548, 5.256], [10.062, 3.778, 9.665], [3.54, 8.05, 5.884], [9.413, 3.357, 6.81], [5.444, 10.118, 13.425], [9.612, 2.043, 12.794], [0.295, 0.471, 7.868], [0.287, 2.727, 10.629], [10.304, 8.426, 5.925], [2.896, 9.138, 16.101], [1.853, 0.997, 5.829], [0.7, 9.549, 11.582], [9.889, 9.833, 16.495], [4.074, 6.25, 13.556], [8.98, 4.695, 10.493], [0.523, 2.05, 12.086], [9.912, 2.078, 5.943], [6.963, 6.157, 5.886], [6.812, 2.931, 10.411], [0.751, 4.754, 9.126], [3.625, 4.202, 5.988], [1.872, 6.428, 7.387], [1.164, 0.568, 11.899], [7.757, 8.427, 9.243], [5.218, 0.8, 9.425], [6.147, 4.159, 9.602], [3.371, 1.62, 14.661], [3.558, 1.579, 7.757], [3.666, 2.724, 5.298], [4.059, 7.081, 12.135], [5.061, 9.696, 9.363], [5.535, 6.612, 14.264], [4.324, 0.111, 5.683], [2.386, 6.914, 5.903], [5.187, 4.408, 6.355], [7.48, 7.823, 7.789], [10.274, 0.906, 16.669], [4.714, 9.126, 6.227], [2.556, 3.998, 7.211], [1.13, 4.065, 18.207], [7.908, 5.873, 10.918], [3.482, 8.561, 11.843], [1.657, 2.828, 13.024], [6.7, 4.818, 6.732], [1.29, 4.928, 7.623], [8.522, 7.898, 14.739], [8.776, 9.68, 9.111], [6.345, 5.685, 23.714], [1.095, 8.439, 21.954], [3.028, 3.26, 18.21], [1.086, 5.712, 21.762], [7.442, 10.229, 17.909], [3.816, 1.485, 17.37], [8.394, 0.21, 14.378], [4.599, 8.441, 21.942], [4.597, 0.466, 21.757], [6.345, 0.435, 23.71], [6.465, 7.105, 19.929], [2.842, 5.687, 23.708], [9.848, 9.559, 22.251], [8.093, 1.722, 23.347], [6.413, 4.607, 20.165], [8.094, 6.971, 23.344], [1.096, 0.22, 19.62], [8.361, 2.449, 19.128], [9.096, 2.052, 16.478], [4.595, 1.724, 23.34], [4.594, 3.19, 21.951], [4.438, 0.592, 19.57], [1.122, 9.093, 18.354], [9.845, 8.124, 23.779], [1.004, 1.363, 15.705], [7.893, 0.592, 19.613], [6.343, 8.127, 23.766], [4.719, 5.839, 19.656], [4.594, 6.976, 23.335], [10.132, 7.107, 19.489], [6.342, 2.876, 23.775], [7.874, 4.703, 18.108], [1.091, 3.187, 21.951], [9.842, 5.682, 23.714], [8.101, 8.436, 21.954], [10.068, 7.918, 17.552], [9.84, 4.306, 22.244], [9.841, 2.874, 23.772], [2.95, 7.049, 20.01], [6.273, 9.778, 20.137], [9.599, 3.601, 18.083], [2.841, 4.307, 22.244], [9.844, 4.576, 20.005], [2.848, 8.126, 23.765], [3.048, 8.254, 18.39], [9.848, 0.434, 23.723], [8.206, 6.072, 19.61], [8.116, 7.571, 18.002], [2.842, 2.876, 23.771], [2.848, 9.559, 22.24], [8.1, 0.46, 21.766], [4.596, 5.711, 21.758], [0.264, 1.389, 18.177], [1.093, 1.723, 23.343], [2.849, 0.435, 23.708], [0.411, 4.173, 15.228], [4.596, 9.678, 18.117], [9.712, 10.135, 20.083], [7.281, 1.506, 15.511], [6.345, 4.308, 22.245], [8.091, 3.183, 21.951], [1.092, 6.973, 23.343], [2.689, 1.712, 19.581], [2.086, 6.436, 17.826], [8.092, 5.71, 21.762], [1.232, 5.756, 19.622], [3.896, 4.682, 13.315], [2.889, 9.697, 20.076], [1.09, 0.464, 21.762], [5.52, 0.069, 15.076], [6.351, 9.559, 22.24], [6.361, 8.543, 18.464], [2.851, 6.975, 14.476], [4.796, 7.176, 18.062], [4.775, 4.24, 18.295], [7.11, 7.335, 13.688], [9.785, 9.254, 12.345], [10.049, 5.663, 17.293], [5.999, 1.835, 19.627], [1.664, 2.895, 14.946], [7.598, 1.924, 12.159], [6.424, 2.556, 16.994], [6.521, 3.345, 18.573], [3.787, 0.428, 15.899], [3.906, 2.619, 12.579], [2.637, 3.903, 16.241], [1.149, 5.395, 16.442], [5.598, 0.944, 12.542], [3.965, 9.506, 13.12], [6.54, 8.968, 13.091], [6.979, 2.682, 14.079], [0.961, 9.21, 14.318], [2.912, 4.483, 20.041], [6.359, 5.388, 10.697], [9.549, 9.339, 14.203]]}, "structure_after_r2SCAN": {"cell_angstrom": [10.5, 10.5, 29.0], "elements": "O O Si O O O O Si O O O Si O O O Si O Si Si O O O O O O O Si O Si Si O O O Si O O Si O Si O Si O O O O Si O O Si O Si O O O O Si O O Si O O Si Si O O Si Si O Si Si O O O O Hf O O O O O O O O O Hf Hf O Hf Hf O O Hf O Hf O O O Hf O Hf Hf O O O O O O Hf Hf O O O Hf Hf O O Hf O Hf O O Hf O O O Hf O O O O Hf Hf O Hf O O O Hf O O O O Hf Hf O O O Ti O O O Ti Dy O Ti Ti Dy O Ti O O O O O O O Ti", "tags": "10001001100001100100101100100110101011111001100111110011100001001111001122121112221222121112211211212121222122111212121122221221111222112111212111111111111111111111111", "positions_angstrom": [[6.431, 8.993, 9.923], [10.329, 9.98, 5.447], [3.38, 1.358, 6.15], [6.757, 5.049, 8.343], [0.712, 9.329, 9.918], [6.169, 8.656, 5.646], [4.841, 9.188, 7.829], [1.806, 8.094, 14.822], [0.648, 7.186, 15.603], [3.032, 5.545, 5.221], [8.821, 7.913, 5.522], [7.364, 7.682, 6.19], [7.902, 3.769, 6.374], [7.985, 6.164, 12.524], [3.398, 2.116, 10.58], [0.332, 0.782, 6.265], [10.494, 8.426, 7.555], [4.187, 2.035, 9.191], [10.331, 9.633, 8.644], [9.469, 2.91, 8.371], [8.326, 7.162, 10.144], [4.723, 3.605, 8.971], [3.914, 9.106, 10.348], [1.862, 8.349, 11.867], [10.488, 4.592, 6.666], [1.016, 7.548, 5.256], [10.095, 3.75, 9.645], [3.54, 8.05, 5.884], [9.413, 3.357, 6.81], [5.448, 9.905, 13.283], [9.64, 1.988, 12.645], [0.295, 0.471, 7.868], [0.353, 2.622, 10.495], [10.304, 8.426, 5.925], [2.729, 8.997, 15.867], [1.853, 0.997, 5.829], [0.699, 9.431, 11.525], [9.676, 9.801, 16.13], [4.034, 6.141, 13.433], [9.025, 4.636, 10.52], [0.56, 1.949, 11.943], [9.912, 2.078, 5.943], [6.963, 6.157, 5.886], [6.843, 2.868, 10.316], [0.76, 4.757, 9.129], [3.625, 4.202, 5.988], [1.872, 6.428, 7.387], [1.158, 0.444, 11.858], [7.763, 8.388, 9.256], [5.251, 0.775, 9.393], [6.161, 4.133, 9.579], [3.322, 1.443, 14.51], [3.558, 1.579, 7.757], [3.666, 2.724, 5.298], [4.059, 6.933, 11.99], [5.076, 9.674, 9.35], [5.465, 6.503, 14.21], [4.324, 0.111, 5.683], [2.386, 6.914, 5.903], [5.187, 4.408, 6.355], [7.48, 7.823, 7.789], [10.07, 0.86, 16.341], [4.714, 9.126, 6.227], [2.556, 3.998, 7.211], [0.799, 3.952, 17.87], [7.94, 5.802, 10.929], [3.462, 8.413, 11.729], [1.732, 2.736, 12.817], [6.7, 4.818, 6.732], [1.29, 4.928, 7.623], [8.501, 7.826, 14.801], [8.786, 9.652, 9.157], [6.033, 5.54, 23.375], [0.783, 8.294, 21.615], [2.697, 3.121, 17.954], [0.774, 5.567, 21.423], [7.216, 10.051, 17.601], [3.585, 1.362, 17.181], [8.236, 0.175, 14.051], [4.287, 8.296, 21.603], [4.285, 0.321, 21.418], [6.033, 0.29, 23.371], [6.15, 6.966, 19.612], [2.53, 5.542, 23.369], [9.536, 9.414, 21.912], [7.781, 1.577, 23.008], [6.117, 4.463, 19.829], [7.782, 6.826, 23.005], [0.782, 0.033, 19.272], [8.065, 2.306, 18.764], [8.885, 2.003, 16.145], [4.283, 1.579, 23.002], [4.282, 3.045, 21.612], [4.126, 0.465, 19.229], [0.796, 8.909, 17.996], [9.533, 7.979, 23.44], [0.814, 1.31, 15.416], [7.597, 0.454, 19.283], [6.031, 7.982, 23.427], [4.402, 5.7, 19.323], [4.282, 6.831, 22.996], [9.805, 6.956, 19.055], [6.03, 2.732, 23.436], [7.568, 4.576, 17.768], [0.779, 3.042, 21.612], [9.53, 5.537, 23.375], [7.789, 8.291, 21.615], [9.69, 7.771, 17.09], [9.528, 4.161, 21.905], [9.529, 2.73, 23.433], [2.63, 6.912, 19.695], [5.978, 9.636, 19.801], [9.286, 3.505, 17.739], [2.529, 4.162, 21.905], [9.525, 4.454, 19.667], [2.536, 7.981, 23.426], [2.74, 8.116, 18.055], [9.536, 0.289, 23.384], [7.891, 5.939, 19.269], [7.767, 7.38, 17.643], [2.53, 2.731, 23.432], [2.536, 9.414, 21.901], [7.788, 0.316, 21.427], [4.284, 5.566, 21.42], [0.002, 1.265, 17.874], [0.781, 1.578, 23.004], [2.537, 0.29, 23.369], [0.28, 4.092, 14.82], [4.332, 9.558, 17.76], [9.409, 9.978, 19.761], [7.077, 1.446, 15.179], [6.033, 4.163, 21.906], [7.779, 3.038, 21.612], [0.78, 6.828, 23.004], [2.363, 1.56, 19.307], [1.845, 6.249, 17.523], [7.78, 5.566, 21.423], [0.919, 5.647, 19.286], [3.867, 4.572, 13.256], [2.598, 9.543, 19.717], [0.778, 0.319, 21.423], [5.474, -0.093, 14.914], [6.039, 9.414, 21.901], [6.063, 8.393, 18.14], [2.76, 6.875, 14.264], [4.487, 7.037, 17.755], [4.463, 4.075, 18.012], [7.096, 7.158, 13.723], [9.722, 9.141, 12.186], [9.752, 5.558, 16.84], [5.719, 1.677, 19.292], [1.55, 2.811, 14.675], [7.629, 1.71, 11.939], [6.156, 2.42, 16.652], [6.221, 3.193, 18.253], [3.707, 0.249, 15.734], [4.059, 2.526, 12.543], [2.436, 3.8, 15.993], [0.907, 5.281, 16.094], [5.64, 0.685, 12.358], [3.962, 9.305, 13.038], [6.557, 8.74, 13.027], [6.732, 2.593, 13.725], [0.841, 9.153, 14.104], [2.583, 4.339, 19.724], [6.394, 5.314, 10.719], [9.42, 9.288, 14.022]]}, "notes_on_the_results": {"known_limit": "Where our DFT code holds a lanthanide's 4f shell in the core, it uses pslibrary's PAW files with an added f projector. That projector was set by agreement with VASP, so a repeat in VASP isn't wholly independent. "}, "run_times": ["melt and quench of 2 cells with the learned potential PET-MAD, 64 runs (167 atoms): 2,048 to 5,146 s each on 4 vCPUs (AMD EPYC, Intel Xeon).", "r²SCAN relaxation in our DFT code, 127 runs (167 atoms): 100 to 1,174 s each on 16 vCPUs (AMD EPYC, Intel Xeon).", "HSE06 single point in our DFT code, 4 runs (167 atoms): 507 to 1,115 s each on 16 vCPUs (AMD EPYC, Intel Xeon)."]}